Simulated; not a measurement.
{"material": "Cu₂Sb on ZnO(10-10)", "family": "contacts to zinc oxide and gallium oxide", "design": {"semiconductor": "ZnO", "face": "(10-10)", "contact": "Cu2Sb"}, "name": "Cu₂Sb on ZnO(10-10)", "semiconductor": "ZnO", "semiconductor_face": "(10-10)", "contact": "Cu2Sb", "contact_structure": "relaxed from COD 9008317", "contact_space_group": "P4/nmm", "spin": "none, so any magnetic order is left out", "terminating_element": null, "segregated_element": null, "method": "Periodic cells of alternating semiconductor and contact, each with two interfaces and its own orientation of the contact, which takes the strain. The learned potential PET-MAD chose each cell's endings and arrangement. Our DFT code then relaxed all but the semiconductor's middle in r²SCAN (PAW, 480 eV). A barrier joins r²SCAN's Fermi level to the bulk's HSE06 band edges through the electrostatic potential in that middle, with spin–orbit coupling in the valence edge. It and the interface energy are means of the cell's two interfaces. The interface energy is against the bulk semiconductor and the strained contact, whose strain energy is the learned potential's, at the chemical potentials given, which are in the middle of any range that is left free, and against the pure element for any added atoms. That with no reservoir has each cell at the potentials that favour it least, of those that the two crystals allow. A relaxation has settled once its forces are under 0.12 eV/Å and the next step promises under 0.03 eV, or once they are under 0.35 eV/Å and two steps have gained under 0.03 eV.", "check_against_measurements": {"summary": "This method failed its comparison with measurements on such contacts. Against published electron barriers of 28 contacts on ZnO and β-Ga₂O₃, it was 0.57 eV off (root mean square), and 0.28 eV too low on average. The difference between two contacts was 0.75 eV off, which is worse than the 0.25 eV of predicting none, as it makes barriers vary with the metal far more than measured ones do. Compounds and interface energies are unchecked. That comparison came before the search was made to favour stoichiometric faces, and a rerun of most of its cases was still worse than predicting none. The calculated gaps of ZnO and β-Ga₂O₃ are only 2.50 and 4.19 eV, against a measured 3.35 (as quoted in Allen's thesis, University of Canterbury, 2008) and 4.88 (as quoted by Mock et al., Physical Review B 96, 245205, 2017), so hole barriers are probably too low. So these values are this method's, and aren't known to be a real contact's.", "properties": {}}, "notes": ["with one cell, the barrier is that of the arrangement found, and another search could give a different one", "every interface is clean and at 0 K; the search lets the outer 3 to 4 Å of each crystal mix, which for a reactive metal can take up most or all of the contact, as that may be only 11 Å thick", "the search is short and can miss the lowest arrangement, and the barriers have no image lowering or band bending", "the k-mesh is shifted to leave out the zone's centre, so states at a band's very edge aren't sampled; a negative barrier means that the Fermi level lies in the band, and its size is rough", "VASP supplied the band edges' small steps from the k-mesh to the true extrema, and the spin–orbit shift", "in choosing the cells, any more or less O than a stoichiometric face has was priced at whichever end of the semiconductor's range of chemical potentials favours it least"], "caution": "Some of these results are doubtful; see the notes after them.", "electron_barrier_eV": 0.1, "hole_barrier_eV": 2.4, "hse06_band_gap_eV": 2.5, "interface_energy_J_per_m2": 1.07, "interface_energy_with_no_reservoir_J_per_m2": 1.07, "values_are": "means over the cells", "cells_without_a_result": 0, "barrier_standard_error_eV": 0.27, "barrier_standard_error_is": "from the 0.27 eV by which such a contact's cells usually scatter", "chemical_potentials_against_the_elements_eV": {"Zn": -1.64, "O": -1.64, "Cu": 0.03, "Sb": 0.03}, "cells": [{"contact_face": "(110)", "contact_strains_percent": [3.2, -4.2], "area_angstrom2": 67.7, "formula": "Cu36O64Sb20Zn64", "electron_barrier_eV": 0.1, "hole_barrier_eV": 2.4, "interface_energy_J_per_m2": 1.07, "k_mesh": [4, 2, 1], "largest_force_eV_per_angstrom": 0.067, "relaxation_settled": true, "thickest_mixed_layer_angstrom": 0.0, "contact_atoms": 56, "contact_atoms_over_3.6_angstrom_from_the_semiconductors": 40, "structure_from_the_learned_potential": {"lattice_angstrom": [[3.239, 5.226, 0.0], [-9.716, 5.226, 0.0], [1.636, 0.029, 36.633]], "species": ["Cu", "Cu", "Cu", "Sb", "Cu", "Sb", "Sb", "Sb", "Cu", "Cu", "Cu", "Cu", "Sb", "Sb", "Cu", "Cu", "Sb", "Sb", "Cu", "Cu", "Zn", "O", "Zn", "Zn", "Zn", "O", "O", "O", "O", "O", "O", "O", "Zn", "Zn", "Zn", "Zn", "Zn", "O", "Zn", "Zn", "O", "O", "Zn", "O", "O", "O", "O", "O", "Zn", "Zn", "Zn", "Zn", "Zn", "O", "Zn", "O", "Zn", "O", "Zn", "O", "Zn", "O", "Zn", "O", "Zn", "O", "Zn", "O", "Zn", "O", "Zn", "O", "Zn", "O", "Zn", "O", "Zn", "O", "Zn", "O", "Zn", "O", "Zn", "O", "Zn", "O", "Zn", "O", "Zn", "O", "Zn", "O", "Zn", "O", "Zn", "O", "Zn", "O", "Zn", "O", "Zn", "O", "Zn", "O", "Zn", "O", "Zn", "O", "Zn", "O", "Zn", "O", "Zn", "O", "Zn", "O", "Zn", "Zn", "Zn", "Zn", "O", "O", "O", "O", "O", "Zn", "O", "O", "Zn", "Zn", "O", "Zn", "Zn", "Zn", "Zn", "O", "Zn", "O", "O", "O", "O", "O", "O", "Zn", "Zn", "Zn", "O", "Zn", "Cu", "Cu", "Sb", "Sb", "Cu", "Cu", "Sb", "Sb", "Cu", "Cu", "Cu", "Cu", "Sb", "Sb", "Sb", "Cu", "Sb", "Cu", "Cu", "Cu", "Cu", "Cu", "Cu", "Cu", "Sb", "Sb", "Cu", "Cu", "Sb", "Sb", "Cu", "Cu", "Cu", "Cu", "Cu", "Cu"], "cartesian_positions_angstrom": [[-4.748, 8.22, -15.574], [-3.921, 4.621, -15.469], [0.068, 5.591, -15.37], [2.484, 4.119, -15.552], [0.959, 1.961, -15.371], [-1.387, 3.409, -15.488], [-2.447, 6.839, -15.486], [-6.28, 6.008, -15.436], [-3.487, 2.537, -14.11], [-1.057, 1.189, -14.093], [-8.422, 5.021, -14.053], [-6.109, 3.626, -13.83], [-3.938, 4.885, -12.851], [-0.014, 5.501, -12.69], [2.404, 4.265, -12.787], [-6.424, 5.818, -12.61], [1.021, 1.974, -12.492], [-5.044, 8.124, -12.447], [-1.22, 7.68, -11.907], [-1.642, 2.175, -11.889], [-8.077, 5.383, -10.384], [-4.848, 8.564, -10.354], [-1.611, 5.173, -10.252], [-4.9, 5.117, -10.264], [1.626, 5.193, -10.252], [-1.628, 3.218, -10.234], [-4.886, 3.151, -10.152], [1.632, 3.266, -10.161], [-3.263, 5.81, -9.391], [-6.45, 5.872, -9.361], [0.016, 0.62, -9.351], [-0.01, 5.814, -9.29], [-3.3, 7.785, -9.337], [-6.468, 7.869, -9.337], [0.016, 2.616, -9.308], [-3.221, 2.562, -9.269], [-3.239, 5.212, -7.463], [-3.261, 8.454, -7.497], [-6.483, 5.211, -7.467], [-6.47, 10.444, -7.461], [-6.452, 8.461, -7.47], [-3.237, 3.239, -7.439], [-0.002, 5.191, -7.41], [-0.008, 3.219, -7.436], [-4.861, 5.842, -6.553], [-1.633, 5.857, -6.541], [-8.089, 5.852, -6.548], [1.628, 5.839, -6.533], [-1.637, 7.838, -6.537], [-8.08, 7.835, -6.536], [-4.856, 7.824, -6.515], [-1.622, 2.592, -6.506], [-1.621, 5.234, -4.659], [-1.62, 3.255, -4.661], [1.621, 5.223, -4.652], [1.622, 3.244, -4.675], [-4.859, 5.23, -4.663], [-4.861, 3.249, -4.678], [-8.097, 5.235, -4.664], [-4.856, 8.478, -4.67], [-3.239, 2.62, -3.74], [0.0, 5.866, -3.74], [0.0, 2.62, -3.74], [0.0, 0.64, -3.74], [-3.239, 7.846, -3.74], [-3.239, 5.866, -3.74], [-6.478, 7.846, -3.74], [-6.478, 5.866, -3.74], [0.0, 5.233, -1.87], [0.0, 3.253, -1.87], [0.0, 0.008, -1.87], [-6.478, 8.479, -1.87], [-3.239, 5.233, -1.87], [-3.239, 3.253, -1.87], [-6.478, 5.233, -1.87], [-3.239, 8.479, -1.87], [-1.619, 2.62, -0.935], [1.619, 5.866, -0.935], [1.619, 2.62, -0.935], [-8.097, 5.866, -0.935], [-4.858, 2.62, -0.935], [-1.619, 5.866, -0.935], [-4.858, 7.846, -0.935], [-4.858, 5.866, -0.935], [1.619, 5.233, 0.935], [1.619, 3.253, 0.935], [-8.097, 5.233, 0.935], [-4.858, 8.479, 0.935], [-1.619, 5.233, 0.935], [-1.619, 3.253, 0.935], [-4.858, 5.233, 0.935], [-4.858, 3.253, 0.935], [0.0, 2.62, 1.87], [0.0, 0.64, 1.87], [-6.478, 7.846, 1.87], [-6.478, 5.866, 1.87], [-3.239, 2.62, 1.87], [0.0, 5.866, 1.87], [-3.239, 7.846, 1.87], [-3.239, 5.866, 1.87], [0.0, 0.008, 3.74], [-6.478, 8.479, 3.74], [-6.478, 5.233, 3.74], [-3.239, 8.479, 3.74], [0.0, 5.233, 3.74], [0.0, 3.253, 3.74], [-3.239, 5.233, 3.74], [-3.239, 3.253, 3.74], [1.619, 2.619, 4.664], [-8.1, 5.864, 4.678], [-4.86, 7.848, 4.66], [-4.859, 5.869, 4.66], [-1.619, 2.624, 4.665], [1.621, 5.866, 4.67], [-4.856, 2.612, 4.653], [-1.617, 5.858, 4.674], [1.622, 5.216, 6.515], [-4.861, 5.209, 6.505], [-1.602, 5.226, 6.535], [-8.114, 5.23, 6.537], [-4.847, 3.23, 6.533], [-1.608, 3.243, 6.549], [-4.869, 8.474, 6.54], [1.62, 3.234, 6.553], [-3.247, 5.838, 7.433], [-3.238, 7.811, 7.412], [-6.475, 5.858, 7.438], [0.026, 5.856, 7.468], [-3.229, 2.613, 7.463], [-0.002, 2.606, 7.468], [-0.022, 0.623, 7.496], [-6.474, 7.832, 7.465], [-6.456, 5.183, 9.268], [-3.222, 5.237, 9.305], [0.012, 5.266, 9.337], [-3.245, 8.436, 9.291], [-6.535, 10.408, 9.336], [-3.22, 3.242, 9.353], [0.032, 3.269, 9.361], [-6.495, 8.433, 9.39], [-1.607, 5.889, 10.155], [-8.12, 5.775, 10.151], [-4.864, 5.843, 10.231], [-1.611, 7.814, 10.255], [-8.133, 7.742, 10.261], [-4.844, 7.798, 10.258], [1.632, 5.962, 10.352], [-1.595, 2.782, 10.382], [-4.874, 4.811, 11.893], [-7.685, 5.092, 11.905], [1.442, 5.53, 12.445], [-2.21, 4.609, 12.488], [0.06, 3.226, 12.599], [-0.83, 6.898, 12.792], [-3.244, 8.136, 12.691], [-7.168, 7.526, 12.843], [0.38, 1.036, 13.829], [-1.933, 2.426, 14.048], [-4.287, 3.824, 14.093], [-6.717, 5.175, 14.106], [0.21, 3.416, 15.424], [-5.673, 9.479, 15.488], [-4.612, 6.047, 15.48], [-2.266, 4.598, 15.358], [-0.741, 6.756, 15.551], [-3.157, 8.233, 15.372], [-7.147, 7.259, 15.46], [1.74, 5.631, 15.576], [0.542, 1.27, 16.934], [-4.312, 3.802, 16.869], [-6.763, 5.143, 16.849], [-1.87, 2.545, 16.928], [-7.046, 7.392, 18.317], [-2.188, 4.778, 18.308], [0.146, 3.319, 18.4], [-4.711, 5.932, 18.224], [1.655, 5.515, 18.372], [-3.201, 8.127, 18.259], [-5.543, 9.59, 18.27], [-0.686, 6.979, 18.367], [-1.903, 2.529, 19.784], [-6.727, 5.158, 19.702], [0.546, 1.192, 19.762], [-4.313, 3.887, 19.7]]}, "structure_relaxed_in_r2scan": {"lattice_angstrom": [[3.239, 5.226, 0.0], [-9.716, 5.226, 0.0], [1.626, 0.034, 36.607]], "species": ["Cu", "Cu", "Cu", "Sb", "Cu", "Sb", "Sb", "Sb", "Cu", "Cu", "Cu", "Cu", "Sb", "Sb", "Cu", "Cu", "Sb", "Sb", "Cu", "Cu", "Zn", "O", "Zn", "Zn", "Zn", "O", "O", "O", "O", "O", "O", "O", "Zn", "Zn", "Zn", "Zn", "Zn", "O", "Zn", "Zn", "O", "O", "Zn", "O", "O", "O", "O", "O", "Zn", "Zn", "Zn", "Zn", "Zn", "O", "Zn", "O", "Zn", "O", "Zn", "O", "Zn", "O", "Zn", "O", "Zn", "O", "Zn", "O", "Zn", "O", "Zn", "O", "Zn", "O", "Zn", "O", "Zn", "O", "Zn", "O", "Zn", "O", "Zn", "O", "Zn", "O", "Zn", "O", "Zn", "O", "Zn", "O", "Zn", "O", "Zn", "O", "Zn", "O", "Zn", "O", "Zn", "O", "Zn", "O", "Zn", "O", "Zn", "O", "Zn", "O", "Zn", "O", "Zn", "O", "Zn", "O", "Zn", "Zn", "Zn", "Zn", "O", "O", "O", "O", "O", "Zn", "O", "O", "Zn", "Zn", "O", "Zn", "Zn", "Zn", "Zn", "O", "Zn", "O", "O", "O", "O", "O", "O", "Zn", "Zn", "Zn", "O", "Zn", "Cu", "Cu", "Sb", "Sb", "Cu", "Cu", "Sb", "Sb", "Cu", "Cu", "Cu", "Cu", "Sb", "Sb", "Sb", "Cu", "Sb", "Cu", "Cu", "Cu", "Cu", "Cu", "Cu", "Cu", "Sb", "Sb", "Cu", "Cu", "Sb", "Sb", "Cu", "Cu", "Cu", "Cu", "Cu", "Cu"], "cartesian_positions_angstrom": [[-4.719, 8.248, -15.566], [-3.94, 4.577, -15.432], [0.086, 5.597, -15.4], [2.462, 4.109, -15.58], [0.932, 1.932, -15.392], [-1.38, 3.41, -15.476], [-2.44, 6.817, -15.475], [-6.274, 5.996, -15.415], [-3.476, 2.501, -14.106], [-1.069, 1.17, -14.084], [-8.425, 5.009, -14.07], [-6.096, 3.615, -13.856], [-3.946, 4.841, -12.822], [0.032, 5.479, -12.688], [2.376, 4.183, -12.864], [-6.426, 5.755, -12.58], [1.029, 1.935, -12.537], [-5.042, 8.104, -12.485], [-1.211, 7.624, -11.882], [-1.677, 2.217, -11.89], [-8.07, 5.417, -10.377], [-4.844, 8.6, -10.386], [-1.603, 5.214, -10.246], [-4.917, 5.122, -10.276], [1.611, 5.248, -10.266], [-1.627, 3.257, -10.23], [-4.886, 3.154, -10.144], [1.643, 3.344, -10.109], [-3.278, 5.825, -9.394], [-6.448, 5.904, -9.348], [0.017, 0.661, -9.369], [-0.012, 5.852, -9.27], [-3.314, 7.802, -9.35], [-6.457, 7.903, -9.354], [0.028, 2.66, -9.318], [-3.217, 2.596, -9.264], [-3.241, 5.233, -7.478], [-3.264, 8.469, -7.497], [-6.484, 5.226, -7.478], [-6.471, 10.462, -7.492], [-6.444, 8.482, -7.467], [-3.235, 3.262, -7.424], [-0.001, 5.203, -7.417], [-0.012, 3.233, -7.423], [-4.862, 5.854, -6.551], [-1.636, 5.873, -6.54], [-8.091, 5.867, -6.553], [1.633, 5.849, -6.534], [-1.638, 7.852, -6.544], [-8.076, 7.85, -6.548], [-4.857, 7.835, -6.518], [-1.622, 2.6, -6.505], [-1.622, 5.237, -4.668], [-1.62, 3.26, -4.653], [1.623, 5.223, -4.661], [1.622, 3.246, -4.673], [-4.858, 5.231, -4.67], [-4.862, 3.252, -4.674], [-8.098, 5.24, -4.676], [-4.856, 8.484, -4.664], [-3.239, 2.62, -3.74], [0.0, 5.866, -3.74], [0.0, 2.62, -3.74], [0.0, 0.64, -3.74], [-3.239, 7.846, -3.74], [-3.239, 5.866, -3.74], [-6.478, 7.846, -3.74], [-6.478, 5.866, -3.74], [0.0, 5.233, -1.87], [0.0, 3.253, -1.87], [0.0, 0.008, -1.87], [-6.478, 8.479, -1.87], [-3.239, 5.233, -1.87], [-3.239, 3.253, -1.87], [-6.478, 5.233, -1.87], [-3.239, 8.479, -1.87], [-1.619, 2.62, -0.935], [1.619, 5.866, -0.935], [1.619, 2.62, -0.935], [-8.097, 5.866, -0.935], [-4.858, 2.62, -0.935], [-1.619, 5.866, -0.935], [-4.858, 7.846, -0.935], [-4.858, 5.866, -0.935], [1.619, 5.233, 0.935], [1.619, 3.253, 0.935], [-8.097, 5.233, 0.935], [-4.858, 8.479, 0.935], [-1.619, 5.233, 0.935], [-1.619, 3.253, 0.935], [-4.858, 5.233, 0.935], [-4.858, 3.253, 0.935], [0.0, 2.62, 1.87], [0.0, 0.64, 1.87], [-6.478, 7.846, 1.87], [-6.478, 5.866, 1.87], [-3.239, 2.62, 1.87], [0.0, 5.866, 1.87], [-3.239, 7.846, 1.87], [-3.239, 5.866, 1.87], [0.0, 0.008, 3.74], [-6.478, 8.479, 3.74], [-6.478, 5.233, 3.74], [-3.239, 8.479, 3.74], [0.0, 5.233, 3.74], [0.0, 3.253, 3.74], [-3.239, 5.233, 3.74], [-3.239, 3.253, 3.74], [1.62, 2.621, 4.67], [-8.101, 5.868, 4.674], [-4.86, 7.852, 4.669], [-4.859, 5.875, 4.651], [-1.62, 2.63, 4.678], [1.621, 5.874, 4.663], [-4.855, 2.613, 4.662], [-1.616, 5.861, 4.672], [1.622, 5.23, 6.518], [-4.86, 5.22, 6.505], [-1.597, 5.244, 6.549], [-8.115, 5.246, 6.544], [-4.843, 3.244, 6.534], [-1.613, 3.262, 6.553], [-4.874, 8.494, 6.54], [1.616, 3.249, 6.55], [-3.25, 5.856, 7.422], [-3.238, 7.826, 7.418], [-6.472, 5.885, 7.423], [0.035, 5.879, 7.468], [-3.231, 2.634, 7.494], [-0.005, 2.623, 7.479], [-0.024, 0.64, 7.497], [-6.478, 7.856, 7.478], [-6.454, 5.223, 9.265], [-3.209, 5.287, 9.318], [0.023, 5.304, 9.356], [-3.247, 8.479, 9.271], [-6.55, 10.43, 9.352], [-3.22, 3.288, 9.37], [0.031, 3.306, 9.348], [-6.515, 8.452, 9.393], [-1.595, 5.971, 10.108], [-8.122, 5.783, 10.144], [-4.864, 5.887, 10.228], [-1.626, 7.876, 10.269], [-8.154, 7.751, 10.277], [-4.839, 7.843, 10.245], [1.635, 6.004, 10.388], [-1.59, 2.82, 10.378], [-4.91, 4.852, 11.89], [-7.683, 5.036, 11.885], [1.44, 5.516, 12.489], [-2.205, 4.576, 12.535], [0.055, 3.167, 12.578], [-0.857, 6.822, 12.87], [-3.201, 8.117, 12.691], [-7.18, 7.483, 12.819], [0.388, 1.03, 13.857], [-1.941, 2.426, 14.071], [-4.301, 3.812, 14.086], [-6.707, 5.143, 14.107], [0.21, 3.413, 15.415], [-5.672, 9.461, 15.478], [-4.612, 6.054, 15.475], [-2.299, 4.577, 15.39], [-0.77, 6.753, 15.583], [-3.145, 8.24, 15.404], [-7.172, 7.22, 15.43], [1.765, 5.667, 15.57], [0.555, 1.265, 16.924], [-4.318, 3.811, 16.857], [-6.754, 5.136, 16.841], [-1.863, 2.556, 16.918], [-7.036, 7.394, 18.283], [-2.178, 4.781, 18.325], [0.139, 3.29, 18.39], [-4.719, 5.903, 18.217], [1.653, 5.512, 18.343], [-3.205, 8.125, 18.266], [-5.519, 9.611, 18.256], [-0.661, 6.998, 18.354], [-1.895, 2.524, 19.767], [-6.721, 5.17, 19.691], [0.539, 1.199, 19.752], [-4.305, 3.88, 19.685]]}}], "notes_on_the_results": {"notes": ["at electron barriers under 0.37 eV the Fermi level is inside r²SCAN's own conduction band, whose electrons may hold the barrier up"]}, "run_times": ["structure search with the learned potential PET-MAD (184 atoms): 708 s on 16 vCPUs (AMD EPYC).", "r²SCAN relaxation in our DFT code (184 atoms): 253 s on 16 vCPUs (Intel Xeon).", "r²SCAN single point in our DFT code (184 atoms): 850 s on 16 vCPUs (Intel Xeon)."]}